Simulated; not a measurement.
{"formula": "Rb3Cd2MnCl9", "space_group": "P-3m1", "property": "refractive index and optical absorption", "method": {"name": "r²SCAN+U+rVV10 by independent particles, moved to HSE06's gap, without excitons, local fields, phonons or spin–orbit coupling", "program": "dft", "known_error": "We have no test on magnets, and in our tests on 54 other crystals with direct gaps over 1.2 eV, it missed the refractive index measured below the gap by 3% on average."}, "notes": ["In a magnet one shift for all transitions is crude, and those within an ion's own shell, which colour many such crystals, are missing.", "The onsets share the error of HSE06's gap. We have no test on such magnets, and in our tests on 44 magnetic insulators of 3d metals HSE06 missed the measured gap by 0.7 eV on average.", "The remaining notes are on the crystal's structure and ground state.", "In our tests on five chlorides and bromides, the gap in r²SCAN with a U was up to 1.5 eV too narrow.", "r²SCAN+U+rVV10 can choose the wrong magnetic order, or give one to a crystal that really has none."], "caution": "Some of these results are doubtful; see the notes after them.", "values": {"refractive_index_at_long_wavelengths": 1.76, "electronic_permittivity": 3.09, "refractive_index_at_589_nm": 1.79, "birefringence_at_long_wavelengths": 0.001, "birefringence_at_589_nm": 0.001, "abbe_number": 33, "onset_of_direct_absorption_at_1_per_μm_eV": 4.43, "onset_above_band_gap_eV": 1.29, "onset_of_direct_absorption_at_10_per_μm_eV": 5.1, "direct_absorption_at_589_nm_per_μm": 0, "efficiency_of_an_ideal_solar_cell_0.5_μm_thick_by_direct_absorption_percent": 0.1}, "structure": {"cell": {"a": 7.249, "c": 8.881}, "sites": [["Rb", "1a", 0, 0, 0], ["Rb", "2d", "1/3", "2/3", 0.3326], ["Cd", "2d", "1/3", "2/3", 0.8285], ["Mn", "1b", 0, 0, 0.5], ["Cl", "3e", 0.5, 0, 0], ["Cl", "6i", 0.1635, 0.8365, 0.6625]], "relaxed_in": "r²SCAN+U+rVV10 (U = 1.7 eV on Mn)", "starting_structure": "a calculated one from the Alexandria database"}, "ground_state": {"method": "r²SCAN+U+rVV10", "program": "dft", "energy_above_hull_meV_per_atom": 16, "magnetic_order": "antiferromagnetic"}, "notes_on_the_results": {"notes": ["Every transition is moved up by 0.70 eV, which makes the least direct gap 3.43 eV, as in HSE06. The band gap in HSE06 is 3.13 eV, and without phonons nothing is absorbed between the two.", "The transition across r²SCAN+U+rVV10's least direct gap is forbidden or nearly so: its Kane energy 2|p|²/m is under 0.01 eV. The first transition at that point whose mean Kane energy is 1 eV or more lies 1.10 eV higher.", "Direct absorption that is under 1 per μm, but can still matter in a thick piece, begins at the least direct gap of 3.43 eV.", "Some polarisation reaches 1 per μm at 4.39 eV, and at 4.49 eV all of them do, a spread of 0.10 eV. By axis, it is first reached at 4.40 eV across c and 4.47 eV along c.", "Up to 10 eV, the mean ε₂, smoothed by 0.1 eV, has a peak of 4.3 at 9.8 eV.", "Sunlight (AM1.5G) offers 1.2 mA/cm² above the band gap of 3.13 eV, of which a film 500 nm thick on a mirror, with no reflection at its front, absorbs 0.0 by direct transitions. With only the radiative loss of a perfect absorber with that gap, a film's efficiency would be 0.1%. With so indirect a gap a real film also absorbs with a phonon's help, as silicon does, and could be far more efficient.", "The order of its spins splits polarisations that the given structure makes alike, so the spread of the onsets is unsure, and the birefringence may owe something to that order."]}, "run_times": {"this_property": ["HSE06 single point with band energies (30 atoms, 12 k-points, bands at 4 k-points, spin-polarised): 80 s on 32 vCPUs (Intel Xeon).", "r²SCAN+U+rVV10 single point with independent-particle optics (30 atoms, 72 k-points, 299 bands, k·p interpolation between the k-points, spin-polarised): 2.0 min on 16 vCPUs (AMD EPYC).", "r²SCAN+U+rVV10 single point with independent-particle optics (30 atoms, 72 k-points, 1 k-point for the optics, 72 empty bands, spin-polarised): 1.9 min on 16 vCPUs (Intel Xeon).", "Together these used 1.8 vCPU-hours."]}}